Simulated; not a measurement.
{"film": "amorphous In–Ga–Zn oxide (In:Ga:Zn = 3:1:1)", "defect": "one added H", "method": "Plane-wave PAW DFT in VASP 6.6.1, with the potentials In_d, Ga_d_GW, Zn, O and H, at 450 eV, in a periodic amorphous cell of about 72 metal atoms, made self-consistent at the one k-point (¼, ¼, ¼). Each run begins with a rough one in PBEsol, which in a charged cell gives a BRMIX warning, as it starts from neutral atoms. Every run is a single point at a structure that r²SCAN relaxed in our DFT code, in a cell that a learned potential had quenched. A defect's structure is a minimum from a search about one site. It needn't be the lowest there, nor its charge the stable one. The cell has one defect for about 100 O, and a uniform background cancels any charge. Its O are matched to the perfect film's by the least movement, which also names any vacant site, and a distance from the defect is from the nearest of that site and its H. r²SCAN and LAK are meta-GGAs, and HSE06 is a screened hybrid. A quadrupole coupling, as NMR sees it, is C_Q = eQV_zz/h, where V_zz is the largest principal value in size of the electric field gradient at the nucleus, with the atoms at rest and no spin. η is that tensor's asymmetry, from 0 to 1, and near 1 the sign of C_Q means little. Q is 2.85783 for ²H, −25.58 for ¹⁷O, 772 for ¹¹⁵In, 107 for ⁷¹Ga and 122 for ⁶⁷Zn, in mb (Pyykkö, Mol. Phys. 116, 1328, 2018), the last good to 8%. The cores are frozen, so their polarisation is left out. The atoms described are any H, any hydroxyl's O, the nearest metal to any H on metal and, where electrons are trapped, the nearby metal or pair of metals whose spheres gain most s electrons in r²SCAN. Beside an H, those must also match the metals that hold the electrons in our DFT code. If that leaves no O or no metal, the most changed one is added, which is that within 4 Å whose 1s level the defect moves most, up or down. In, Ga and Zn count as bonded to O within 2.65, 2.35 and 2.5 Å, and to H within 2.45, 2.2 and 2.25, and H to O within 1.3.", "film's_making": "The film is modelled by 8 cubic, periodic and stoichiometric cells of 168 atoms, with no surface and no hydrogen of their own. A learned potential cooled each from a melt, at 10 K/ps from 1,900 to 700 K, at no pressure. r²SCAN relaxed the cells to zero pressure, though a cube keeps a shear stress of about 1 GPa, and aged them: it put a vacancy (neutral, and +2) or a proton at each O, or a hydride beside each metal atom, relaxed, undid that and relaxed again, and kept any form that was over 0.04 eV lower with no O–O or metal–metal bond. A wider search can still find lower ones. A sputtered or ALD film isn't made so, and its structure may differ.", "known_errors": "Against PySCF's r²SCAN with all electrons in 11 small molecules, the gradients at In, Ga and Zn were on average 10 to 12% too small with the usual potentials, and 2 to 4% with semicore ones, which free the next s and p shells. With either they were about 4% too small at O, and 3% too large at H. In four cells of amorphous InGaZnO₄, semicore potentials raised In's by 10%, Ga's by 9% and Zn's by 4%. No value here is corrected for that. In five defects' cells with the usual potentials, a cutoff of 600 eV or four k-points moved an element's in r²SCAN by under 1% on average. No larger cell was tried, and no second code has repeated a film.", "lab_check": "Against seven measured couplings of Zn, Ga and O in crystalline oxides and hydroxides, r²SCAN's median miss was 20%, which misses our bar of 15%, LAK's 20% and HSE06's 18%. r²SCAN's were 20 to 26% too small at three Ga, 43% at the one Zn, and up to 17% too large at three O. With semicore potentials, which we tried afterwards, its median miss was 18%. We found none at In or H, or in a film.", "series": "Quadrupole couplings: added H atoms in amorphous In–Ga–Zn oxide (In:Ga:Zn = 3:1:1)", "cell": {"name": "cell 8, site 148", "atoms_with_no_defect": "In42 Ga14 Zn14 O98", "side_Å": 12.97, "film's_density_g/cm³": 6.27}, "charge": "−1", "hydrogen_is": "H on metal", "atoms_within_4_Å_of_the_defect_or_described_below,_by_their_numbers_in_this_cell,_xyz_in_Å": "H 168: 0.00 0.00 0.00; In 30: 0.49 -0.06 -1.73; In 21: -0.12 -1.99 0.88; O 148: -2.55 0.27 -0.08; O 154: 0.57 -2.34 -1.11; O 90: 2.10 -1.38 1.01; In 36: 1.08 2.53 0.64; O 149: 1.66 1.88 -1.34; O 114: -1.33 1.05 -2.34; O 140: -0.43 -1.05 2.66; O 116: -0.91 2.73 0.36; O 152: 2.71 -0.61 -1.73; O 113: 1.59 1.52 2.46; Ga 55: -3.10 -0.15 -1.77; O 162: -1.90 -3.10 0.15; In 28: 1.53 -0.52 3.26; O 141: -2.18 -1.75 -2.42; In 2: 2.66 -2.53 -0.81; In 0: -1.92 3.02 -1.42; O 100: 0.65 -0.73 -3.78; Ga 50: -3.61 1.26 0.94", "about_this_form": ["This form is a minimum in r²SCAN, but not in HSE06. Relaxing it in HSE06 in our DFT code led to another structure, with a move of 0.6 Å and a formation energy about 0.1 eV lower. All values here, HSE06's included, are at r²SCAN's structure.", "This form came from a search for H on metal, which usually isn't the lowest at this charge: in r²SCAN a hydroxyl beside a metal–metal bond is often lower.", "The film doesn't go back once this defect is undone, so its changes include a lasting rearrangement."], "nuclei": [{"nucleus": "²H of atom 168", "is": "an H on metal", "neighbours_(and_how_many_O_each_metal_has)": "In at 1.80 Å (5 O), In at 2.18 Å (5 O); nearest O at 2.56 and 2.65 Å", "C_Q_MHz": {"r²SCAN": 0.046, "LAK": 0.048, "HSE06": 0.047}, "η": {"r²SCAN": 0.6, "LAK": 0.6, "HSE06": 0.61}}, {"nucleus": "¹⁷O of atom 148", "is": "the most changed O within 4 Å", "neighbours_(and_how_many_O_each_metal_has)": "Ga at 1.77 Å (5 O), Ga at 1.82 Å (5 O)", "from_the_defect_Å": 2.56, "in_the_perfect_film": "Ga at 1.85 Å (5 O), Ga at 1.95 Å (6 O), In at 2.16 Å (5 O)", "moved_from_there_Å": 0.44, "in_the_perfect_film_in_r²SCAN": {"C_Q_MHz": 6.32, "η": 0.4}, "C_Q_MHz": {"r²SCAN": -5.33, "LAK": -5.08, "HSE06": -5.54}, "η": {"r²SCAN": 0.96, "LAK": 0.97, "HSE06": 0.96}}, {"nucleus": "¹¹⁵In of atom 30", "is": "the nearest metal to an H on metal", "neighbours": "O at 2.16, 2.22, 2.29, 2.30 and 2.36 Å; H at 1.80 Å; nearest metal In at 3.29 Å", "from_the_defect_Å": 1.8, "in_the_perfect_film": "O at 2.10, 2.16, 2.21, 2.26, 2.29 and 2.31 Å; nearest metal In at 3.19 Å", "moved_from_there_Å": 0.17, "in_the_perfect_film_in_r²SCAN": {"C_Q_MHz": -240, "η": 0.41}, "C_Q_MHz": {"r²SCAN": -320, "LAK": -320, "HSE06": -338}, "η": {"r²SCAN": 0.55, "LAK": 0.54, "HSE06": 0.55}}], "other_atoms_within_4_Å": {"columns": "the atom (and its neighbours), its distance from the defect in Å, C_Q in MHz in the perfect film in r²SCAN, the same here in r²SCAN, LAK and HSE06, and η here in r²SCAN", "rows": ["In 21 (5 O and 1 H, was 5 O) 2.18 -179 -262 -260 -276 0.34", "O 154 (In4) 2.65 3.09 -1.37 -1.22 -1.52 0.39", "O 90 (In4, was In3) 2.70 4.42 6.02 5.67 6.36 0.56", "In 36 (5 O, was 6 O) 2.82 187 337 333 355 0.71", "O 149 (In4) 2.84 -1.17 1.85 1.74 1.96 0.74", "O 114 (In2Ga2) 2.89 1.98 1.70 1.58 1.80 0.45", "O 140 (In3) 2.90 4.37 4.65 4.21 4.96 0.70", "O 116 (In3) 2.90 4.23 4.34 3.94 4.63 0.42", "O 152 (In4) 3.27 -3.00 -2.09 -1.91 -2.22 0.70", "O 113 (In2GaZn) 3.30 -2.41 2.09 2.10 2.06 0.50", "Ga 55 (5 O, was 6 O) 3.57 16.8 -19.5 -19.8 -20.4 0.11", "O 162 (In3Zn) 3.64 3.67 3.81 3.53 4.04 0.40", "In 28 (6 O, was 5 O) 3.64 237 -249 -246 -264 0.66", "O 141 (In3Ga) 3.70 4.02 4.71 4.40 4.96 0.48", "In 2 (6 O, was 5 O) 3.76 -165 -144 -143 -152 0.34", "In 0 (6 O) 3.85 183 138 135 145 0.29", "O 100 (In4) 3.91 3.26 3.24 2.97 3.47 0.14", "Ga 50 (5 O) 3.94 22.4 -32.1 -32.3 -33.6 0.34"]}, "run_times": ["r²SCAN ground state, with core levels and field gradients, in VASP, 2 runs (168 to 169 atoms): 690 to 698 s each on 16 vCPUs (AMD EPYC).", "LAK ground state, with core levels and field gradients, in VASP (169 atoms): 807 s on 16 vCPUs (Intel Xeon).", "HSE06 ground state, with core levels and field gradients, in VASP (169 atoms): 3,051 s on 16 vCPUs (AMD EPYC)."]}